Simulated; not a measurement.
{"formula": "HfRh2Ir", "space_group": "P4/mmm", "property": "relaxed structure and formation energy", "method": {"name": "r²SCAN", "program": "dft", "known_error": "On alloys and other crystals with few anions or none in our tests, it missed measured formation enthalpies by 0.05 eV per atom and volumes by 1.5% on average. Its competing phases and elements may have used any of our builds. Put on one zero, their energies agreed within 0.13 meV per atom in nine of ten, but about one magnetic run in fifty ended in another state."}, "notes": ["A learned potential took the relaxation's first steps, and DFT finished it. No distortion of lower symmetry was looked for, except any that an order of spins or orbitals brings, so the crystal may be unstable against one.", "The values with spin–orbit coupling rest on a further run, with no atom moved. All the others leave it out.", "The hull is built from a list of measured and predicted phases of these elements, in the same method. Most of those were relaxed by a learned potential and then loosely by DFT, which in a few left the potential's cell as it was.", "In our tests the cohesive energies of 22 transition metals missed by 0.4 eV per atom on average, and a compound carries its elements' errors in proportion.", "The states at the Fermi level are averaged over about 0.1 eV.", "The formation energy is relative to hcp Hf, fcc Rh and fcc Ir.", "Our list of phases has no other structure of this formula, so none was compared."], "values": {"formation_energy_eV_per_atom": -0.804, "energy_above_hull_meV_per_atom": 1, "cohesive_energy_eV_per_atom": 6.9, "band_gap_eV": 0.0, "states_at_fermi_level_per_eV_per_atom": 0.73, "unenhanced_sommerfeld_coefficient_mJ_per_K2_per_mol_of_atoms": 1.71, "density_g_per_cm3": 15.84, "volume_Å3_per_atom": 15.11, "magnetic_order": "none", "formation_energy_with_spin_orbit_eV_per_atom": -0.805, "band_gap_with_spin_orbit_eV": 0.0, "states_at_fermi_level_with_spin_orbit_per_eV_per_atom": 0.74, "dimensions_of_bonding": 3, "is_polar": false, "nearest_neighbours_Å": {"Hf–Ir": 2.77, "Rh–Rh": 2.77}, "neighbours": {"Hf": "4 Ir at 2.77 Å and 8 Rh at 2.78 Å [cuboctahedron]", "Rh": "4 Rh at 2.77 Å, 4 Hf at 2.78 Å and 4 Ir at 2.78 Å [cuboctahedron]", "Ir": "4 Hf at 2.77 Å and 8 Rh at 2.78 Å [cuboctahedron]"}, "shortest_distances_of_other_pairs_Å": {"Hf–Hf": 3.92, "Ir–Ir": 3.92}, "lowest_mixture_of_other_formulas": [{"formula": "Hf2Rh5Ir", "space_group": "Pbam", "share_of_atoms": 0.667, "formation_energy_eV_per_atom": -0.793, "structure_is_by_analogy": true}, {"formula": "HfRhIr2", "space_group": "P4/mmm", "share_of_atoms": 0.333, "formation_energy_eV_per_atom": -0.829, "structure_is_from": "Alexandria"}], "energy_above_that_mixture_meV_per_atom": 1}, "structure": {"cell": {"a": 3.924, "c": 3.927}, "sites": [["Hf", "1a", 0, 0, 0], ["Rh", "2e", 0, 0.5, 0.5], ["Ir", "1c", 0.5, 0.5, 0]], "relaxed_in": "r²SCAN", "before_relaxation": {"source": "a calculated one from the Alexandria database", "space_group": "P4/mmm", "cell": {"a": 3.955, "c": 3.95}, "sites": [["Hf", "1a", 0, 0, 0], ["Rh", "2e", 0, 0.5, 0.5], ["Ir", "1c", 0.5, 0.5, 0]]}}, "notes_on_the_results": {"notes": ["The relaxed crystal is itself among the listed phases, one from Alexandria.", "No lower state came from starting with parallel or opposed spins."]}, "run_times": {"relaxation_and_ground_state": ["The learned potential PET-MAD, first guess at the structure, which DFT may not use (4 atoms): 11 s on 4 vCPUs (AMD EPYC).", "r²SCAN single point, 11 runs: from 5 s (4 atoms, 600 k-points, light settings) to 23 s (8 atoms, 384 k-points, spin-polarised, light settings) on 4 vCPUs (AMD EPYC), summing to 1.8 min.", "r²SCAN relaxation (4 atoms, 588 k-points, 4 steps): 9 s on 4 vCPUs (AMD EPYC).", "r²SCAN relaxation (4 atoms, 3,528 k-points, 2 steps): 9 s on 16 vCPUs (AMD EPYC).", "r²SCAN single point with band energies (4 atoms, 686 k-points, bands at 326 k-points): 14 s on 4 vCPUs (AMD EPYC).", "r²SCAN single point with density of states (4 atoms, 2,662 k-points): 20 s on 4 vCPUs (AMD EPYC).", "r²SCAN+SOC single point with density of states (4 atoms, 2,662 k-points): 18 s on 16 vCPUs (AMD EPYC).", "Together these used 18 vCPU-minutes."]}}